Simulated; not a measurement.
{"formula": "Bi4GeTe7", "space_group": "P-3m1", "property": "relaxed structure and ground state", "method": {"name": "LDA", "program": "dft", "in_general": "The crystal is relaxed with density functional theory in a plane-wave PAW code, using LDA, the local density approximation, with spin. DFT starts from a learned potential's guess (PET-MAD or PET-OMat) where that lies near the starting structure, and from the starting structure too where the guess goes far. A few collinear magnetic orders are tried wherever a moment survives, and the relaxation keeps the starting symmetry unless such an order lowers it. All this is at 0 K, for perfectly ordered crystals, without zero-point energy, spin–orbit coupling, a Hubbard U or long-range dispersion forces.", "caveats": ["Spin–orbit coupling, which is left out, may narrow or close this gap. In our tests on 266 insulators with bismuth, pooled over methods from PBE and r²SCAN to hybrids and G₀W₀, it took 0.45 eV off the gap in the median, and up to 1.7.", "Its PAW files were made for PBE, and in tests two programs' LDA formation energies typically differed by 0.01 eV per atom, and by 0.02 in oxides.", "The real crystal has Ge and Bi partly mixed. This is an ordered model of it."]}, "values": {"volume_Å3_per_atom": 31.35, "density_g_per_cm3": 7.95, "formation_energy_eV_per_atom": -0.19, "band_gap_eV": 0.28, "least_direct_gap_eV": 0.28, "magnetic_order": "none"}, "structure": {"cell": {"a": 4.311, "c": 23.368}, "sites": [["Bi", "2d", "1/3", "2/3", 0.156], ["Bi", "2d", "1/3", "2/3", 0.4136], ["Ge", "1a", 0, 0, 0], ["Te", "1b", 0, 0, 0.5], ["Te", "2c", 0, 0, 0.2304], ["Te", "2d", "1/3", "2/3", 0.6608], ["Te", "2d", "1/3", "2/3", 0.9315]], "relaxed_in": "LDA", "starting_structure": "a calculated one from the Materials Project", "before_relaxation": {"space_group": "P-3m1", "cell": {"a": 4.383, "c": 24.914}, "sites": [["Bi", "2d", "1/3", "2/3", 0.1505], ["Bi", "2d", "1/3", "2/3", 0.4173], ["Ge", "1a", 0, 0, 0], ["Te", "1b", 0, 0, 0.5], ["Te", "2c", 0, 0, 0.2199], ["Te", "2d", "1/3", "2/3", 0.652], ["Te", "2d", "1/3", "2/3", 0.9335]]}}, "notes_on_the_results": {"notes": ["Relaxed Bi₄GeTe₇: space group P-3m1, 12 atoms in the primitive cell, 31.35 Å³ per atom, 7.95 g/cm³", "Neighbours: Bi1 and Bi2 have 6 Te at 3.04 to 3.22 Å [BiTe₆ octahedron, angles 84 to 93°]. Ge has 6 Te at 2.96 Å [GeTe₆ octahedron, angles 87 to 93°]. Te1 has 6 Bi at 3.20 Å. Te2 and Te3 have 3 Bi at 3.04 Å. Te4 has 3 Ge at 2.96 Å and 3 Bi at 3.22 Å.", "The strongest bonds, judged by their lengths, form layers, and the shortest contact between those is Te–Te at 3.56 Å.", "Formation energy: −0.190 eV per atom, from rhombohedral Bi (space group R-3m), Ge (space group Fd-3m) and trigonal Te (space group P3_121).", "Magnetism: no moments survive from a start with parallel spins.", "Band gap (LDA): 0.28 eV, direct, at A. Spin–orbit coupling, which is left out, may narrow or close this gap. In our tests on 266 insulators with bismuth, pooled over methods from PBE and r²SCAN to hybrids and G₀W₀, it took 0.45 eV off the gap in the median, and up to 1.7."]}, "run_times": {"this_calculation": ["LDA single point, 3 runs (12 atoms): from 7 s (36 k-points, light settings) to 10 s (36 k-points, spin-polarised, light settings) on 4 vCPUs (AMD EPYC), summing to 26 s.", "LDA relaxation (12 atoms, 98 k-points, 7 steps): 39 s on 4 vCPUs (AMD EPYC).", "LDA relaxation (12 atoms, 144 k-points, 4 steps): 24 s on 16 vCPUs (Intel Xeon).", "LDA single point with band energies, 3 runs (12 atoms, 98 k-points): from 10 s (bands at 3 k-points) to 27 s (bands at 72 k-points) on 4 vCPUs (AMD EPYC), summing to 53 s.", "Together these used 14 vCPU-minutes."]}}